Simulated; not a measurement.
{"formula": "Li3PaI7", "space_group": "Cm", "property": "relaxed structure and formation energy", "method": {"name": "r²SCAN+rVV10", "program": "dft", "known_error": "On compounds of Pa to Cm in our tests, with or without rVV10, it missed over 50 measured formation enthalpies by 0.07 to 0.08 eV per atom and 147 volumes by 2.2% on average. Its competing phases and elements may have used any of our builds. Put on one zero, their energies agreed within 0.13 meV per atom in nine of ten, but about one magnetic run in fifty ended in another state."}, "notes": ["The values with spin–orbit coupling rest on a further run, with no atom moved and the spins started along c. All the others leave it out. With Pa to Cm we haven't tested the coupling's effect on the formation energy against measurement, and it can differ much between functionals and between programs.", "The hull is built from a list of measured and predicted phases of these elements, in the same method. Most of those were relaxed by a learned potential and then loosely by DFT, which in a few left the potential's cell as it was.", "In our tests the cohesive energies of Th to Cm missed by up to 1 eV per atom.", "A label such as Li1 counts that element's sites, in the structure's order.", "The formation energy is relative to bcc Li, tetragonal Pa and solid I₂.", "Our list of phases has no other structure of this formula, so none was compared.", "Few compounds of Pa have been made, so a missing competing phase is likelier than usual.", "A partly filled 5f shell has several states in r²SCAN, and a calculation can end in one that is up to 0.1 eV per atom above the lowest, with another gap and another ranking of the magnetic orders.", "The moments on protactinium are the spins alone, without the orbital moment, which opposes the spin and is usually as large or larger. The real moments on protactinium, and their order, may be quite different, or they may vanish.", "Protactinium has no stable isotope, so this crystal is radioactive.", "Its gap is called direct or indirect in the zone of the magnetic cell, which is twice as large as the crystal's primitive cell and folds its bands. r²SCAN puts the filled 5f levels of protactinium too high and the empty ones too low, so the real gap may be much wider than r²SCAN's, as it was by 1.5 to 2 eV in our tests of three dioxides.", "With spin–orbit coupling a gap in r²SCAN+rVV10 is usually too narrow, so it needn't be nearer the real one than the gap without.", "r²SCAN+rVV10 can choose the wrong magnetic order, or give one to a crystal that really has none."], "caution": "Some of these results are doubtful; see the notes after them.", "values": {"formation_energy_eV_per_atom": -1.2, "energy_above_hull_meV_per_atom": 82, "cohesive_energy_eV_per_atom": 3.19, "band_gap_eV": 1.13, "gap_is_direct": true, "least_direct_gap_eV": 1.13, "density_g_per_cm3": 4.24, "volume_Å3_per_atom": 40.6, "magnetic_order": "antiferromagnetic", "kind_of_order_is_decided_in_this_method": true, "net_moment_μB_per_formula_unit": 0.0, "formation_energy_with_spin_orbit_eV_per_atom": -1.186, "band_gap_with_spin_orbit_eV": 0.94, "dimensions_of_bonding": 3, "is_polar": true, "nearest_neighbours_Å": {"Li–I": 2.66, "Pa–I": 2.99}, "neighbours": {"Li1": "5 I (1 at 2.74, 2 at 2.93 and 2 at 3.07 Å) [LiI₅ square pyramid]", "Li2": "4 I at 2.66 to 2.93 Å [LiI₄, with angles of 87 to 149°]", "Pa": "6 I at 2.99 to 3.07 Å [PaI₆ octahedron, angles 86 to 95°]", "I1 and I2": "2 Li at 2.81 to 2.93 Å and 1 Pa at 3.06 to 3.07 Å", "I3": "3 Li (2 at 2.66 and 1 at 2.74 Å)", "I4": "1 Li at 2.93 Å and 1 Pa at 2.99 Å", "I5": "2 Li at 2.83 and 3.07 Å and 1 Pa at 3.05 Å"}, "shortest_distances_of_other_pairs_Å": {"Li–Li": 3.96}, "lowest_mixture_of_other_formulas": [{"formula": "Li2PaI6", "space_group": "P-31c", "share_of_atoms": 0.818, "formation_energy_eV_per_atom": -1.264, "structure_is_by_analogy": true}, {"formula": "LiI", "space_group": "Fm-3m", "share_of_atoms": 0.182, "formation_energy_eV_per_atom": -1.365, "structure_is_from": "the Materials Project"}], "energy_above_that_mixture_meV_per_atom": 82}, "structure": {"cell": {"a": 14.061, "b": 8.47, "c": 9.837, "beta": 130.31}, "sites": [["Li", "2a", 0, 0, 0], ["Li", "4b", 0.0489, 0.266, 0.6627], ["Pa", "2a", 0.504, 0, 0.0928], ["I", "2a", 0.4435, 0, 0.7325], ["I", "2a", 0.5428, 0, 0.4375], ["I", "2a", 0.9602, 0, 0.6883], ["I", "4b", 0.1899, 0.2408, 0.2285], ["I", "4b", 0.3106, 0.2623, 0.9398]], "relaxed_in": "r²SCAN+rVV10", "before_relaxation": {"source": "a calculated one from the Alexandria database", "space_group": "Cm", "cell": {"a": 14.888, "b": 8.536, "c": 9.859, "beta": 128.96}, "sites": [["Li", "2a", 0, 0, 0], ["Li", "4b", 0.0703, 0.2691, 0.7033], ["Pa", "2a", 0.4986, 0, 0.1023], ["I", "2a", 0.4562, 0, 0.7536], ["I", "2a", 0.5389, 0, 0.449], ["I", "2a", 0.9732, 0, 0.6948], ["I", "4b", 0.1711, 0.2422, 0.2311], ["I", "4b", 0.3166, 0.2598, 0.9492]]}}, "notes_on_the_results": {"notes": ["DFT reaches this structure both by itself and after a learned potential has taken the relaxation's first steps. No distortion of lower symmetry was looked for, except any that an order of spins or orbitals brings, so the crystal may be unstable against one.", "Through its 5 I, Li1 shares edges with 2 Pa, and corners with 4 Li (Li–I–Li 110 to 127°). Through its 4 I, Li2 shares an edge with 1 Li, and corners with 3 Li (Li–I–Li 110 to 127°) and 3 Pa. Through its 6 I, Pa shares edges with 2 Li, and corners with 6 Li.", "The spins lie 8.2 Å or more apart and hardly couple, so they would be paramagnetic at all but the lowest temperatures.", "Its band edges weren't searched for again with spin–orbit coupling, so its gap with that may be too wide."]}, "run_times": {"relaxation_and_ground_state": ["The learned potential PET-MAD, first guess at the structure, which DFT may not use (11 atoms): 9 s on 4 vCPUs (AMD EPYC).", "r²SCAN+rVV10 single point, 7 runs (11 atoms): from 16 s (16 k-points, light settings) to 33 s (24 k-points, spin-polarised) on 4 vCPUs (Intel Xeon), summing to 2.8 min.", "r²SCAN+rVV10 single point, 11 runs (spin-polarised, light settings): from 11 s (22 atoms, 9 k-points) to 40 s (22 atoms, 24 k-points) on 16 vCPUs (Intel Xeon), summing to 3.3 min.", "r²SCAN+rVV10 relaxation, 7 runs (spin-polarised): from 11 s (11 atoms, 16 k-points, 2 steps) to 72 s (22 atoms, 48 k-points, 2 steps) on 16 vCPUs (Intel Xeon), summing to 4.7 min.", "r²SCAN+rVV10 single point with band energies, 3 runs (22 atoms, spin-polarised): from 34 s (8 k-points, bands at 11 k-points) to 3.2 min (48 k-points, bands at 37 k-points) on 16 vCPUs (Intel Xeon), summing to 5.3 min.", "r²SCAN+rVV10+SOC single point with band energies (22 atoms, 8 k-points, bands at 11 k-points): 1.7 min on 16 vCPUs (Intel Xeon).", "Together these used 4.2 vCPU-hours."]}}